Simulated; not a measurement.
{"formula": "InUCl6", "space_group": "R-3", "property": "altermagnetism and spin splitting", "method": {"name": "r²SCAN+U (U = 1 eV on uranium)", "program": "dft", "known_error": "Its classing of a given order agreed with a second analysis for all 137 antiferromagnets in our tests, so it is as sure as the calculated order and structure."}, "notes": ["These values belong to the calculated collinear order, which may well not be the real one, and another order would have others.", "The values leave out spin–orbit coupling.", "The remaining notes are on the crystal's structure and ground state.", "The moments on uranium are the spins alone, without the orbital moment, which opposes the spin and is usually as large or larger. The real moments on uranium, and their order, may be quite different, or they may vanish.", "In our tests on UO₂, CeO₂ and CeF₃, the gap in r²SCAN+U was about 1 to 3 eV too narrow (against the measured gaps in Chen and Kaltsoyannis, J. Phys. Chem. C 126, 11426, 2022; Lukens et al., Chemical Science, 2023; and Itoh et al., Journal of Luminescence, 2009).", "With spin–orbit coupling a gap in r²SCAN+U is usually too narrow, so it needn't be nearer the real one than the gap without.", "r²SCAN+U can choose the wrong magnetic order, or give one to a crystal that really has none."], "values": {"is_altermagnet": false, "largest_spin_moment_within_a_sphere_μB": 1.14}, "structure": {"cell": {"a": 6.851, "c": 19.299}, "sites": [["In", "3a", 0, 0, 0], ["U", "3b", 0, 0, 0.5], ["Cl", "18f", 0.0118, 0.3873, 0.0907]], "relaxed_in": "r²SCAN+U (U = 1 eV on uranium)", "starting_structure": "a calculated one from the Open Quantum Materials Database"}, "ground_state": {"method": "r²SCAN+U", "program": "dft", "energy_above_hull_meV_per_atom": 186, "magnetic_order": "antiferromagnetic"}, "notes_on_the_results": {"notes": ["In the calculated order, spins are opposed in 2/3 of the U–U pairs at 6.85 Å and in 1/3 at 7.55 Å. The real crystal's pattern can be another.", "It isn't an altermagnet, since a translation takes one spin's atoms to the other's, which makes the two spins' bands the same at every k-point. None of the orders that were searched is one."]}}